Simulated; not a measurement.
{"formula": "Pd5PbSi", "space_group": "P4/mmm", "property": "optical response and colour of a metal", "method": {"name": "r²SCAN", "program": "dft", "known_error": "In our tests on 21 metals, its reflectance near 633 nm missed the measured one by 4 percentage points in the median, but by 19 to 28 in copper, TiN and AuAl₂, and in an earlier test by 38 in VN."}, "notes": ["The spectrum is that of independent particles, without local fields or spin–orbit coupling. The free electrons' damping isn't calculated, but taken as 0.1 eV. The transitions between bands are smeared by 0.1 eV, and their lifetimes, which would smooth peaks and dips, are left out.", "A reflectance is a flat surface's at normal incidence, and the colour is that of its mirror reflection in daylight. They and ε are means over polarisations. The film is free-standing and has that mean ε, and the sunlight is AM1.5G. The sphere is far smaller than the wavelength, and a value for a range is a mean over photon energy.", "The lowest plasmon is taken as the first energy at which ε₁ rises through zero with an ε₂ under 2, or under 5 if that zero is sharp."], "values": {"unscreened_plasma_energy_of_free_electrons_eV": 3.36, "least_unscreened_plasma_energy_over_polarisations_eV": 3.28, "polarisation_of_plasmon_and_onset": "none, as they are those of the mean ε", "lowest_plasmon_eV": null, "interband_onset_eV": null, "reflectance_percent": {"450 nm": 57, "550 nm": 62, "633 nm": 63, "650 nm": 64}, "permittivity_at_633_nm": {"ε1": -8.0, "ε2": 22}, "interband_ε2": {"0.5 eV": 23, "0.75 eV": 67, "1 eV": 61, "1.25 eV": 50, "1.5 eV": 42, "2 eV": 21, "3 eV": 11, "5 eV": 5.9}, "plasmonic_quality_−ε1/ε2_at_633_nm": 0.37, "colour_CIELAB": {"L*": 83, "a*": -2, "b*": 4, "C*": 4}, "sunlight_absorbed_by_an_opaque_piece_percent": 36, "daylight_through_a_10_nm_film_percent": 21, "width_of_hyperbolic_range_eV": 0.0, "absorption_of_a_small_sphere_in_water_um2_per_um3": {"400 to 700 nm": 17, "700 to 1350 nm": 3.3}, "mean_interband_ε2_from_800_to_2500_nm": 54}, "structure": {"cell": {"a": 3.996, "c": 7.082}, "sites": [["Pd", "1a", 0, 0, 0], ["Pd", "4i", 0, 0.5, 0.3017], ["Pb", "1c", 0.5, 0.5, 0], ["Si", "1b", 0, 0, 0.5]], "relaxed_in": "r²SCAN", "starting_structure": "a calculated one, made by putting other elements into a structure from the Materials Project or the Crystallography Open Database and relaxing it with the learned potential PET-OMat"}, "ground_state": {"method": "r²SCAN", "program": "dft", "energy_above_hull_meV_per_atom": 0, "magnetic_order": "none"}, "notes_on_the_results": {"notes": ["The free electrons' plasma energy is 3.36 eV (3.3 across c and 3.5 along c). The mean ε₁ first rises through zero at 0.39 eV, but with an ε₂ of 29 that is too damped to count as a plasmon. The mean ε has no plasmon up to 24 eV.", "Up to 8 eV, the mean ε₂ of the transitions between bands has a local peak of 85 at 0.9 eV. It is already over 1 at 0.3 eV, the lowest energy that is looked at, so no onset is given.", "At 633 nm, depending on the polarisation, it reflects 64% across c and 60% along c, a contrast of 3 points by the unrounded values.", "The absorption of a small sphere of it in water has no strong, clear peak between 0.5 and 5 eV, but rises to 69 μm² per μm³ by 5 eV. The sphere's plasmon needs ε₁ near −3.5 and a small ε₂.", "From 7.47 eV to 8 eV, the highest that is looked at, ε₁ is negative for one polarisation and positive for another, and that is the widest of several such stretches. But to count as hyperbolic it has to be larger in size than ε₂ in both, and no such range is 0.05 eV wide. Within that stretch it comes nearest at 7.79 eV, where ε is 0.17 + 3.7i across c and −0.18 + 3.4i along c."]}, "run_times": {"this_property": ["r²SCAN single point with independent-particle optics (7 atoms, 512 k-points, 116 bands, k·p interpolation between the k-points): 82 s on 4 vCPUs (Intel Xeon)."]}}